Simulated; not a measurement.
{"formula": "Gd6MnSi2S14", "space_group": "P3", "property": "refractive index and optical absorption", "method": {"name": "r²SCAN by independent particles, moved to HSE06's gap, without excitons, local fields, phonons or spin–orbit coupling", "program": "dft", "known_error": "We have no test on magnets, and in our tests on 54 other crystals with direct gaps over 1.2 eV, it missed the refractive index measured below the gap by 3% on average."}, "notes": ["In a magnet one shift for all transitions is crude, and those within an ion's own shell, which colour many such crystals, are missing. r²SCAN misplaces the f levels of Gd, so the transitions from or to them are unreliable.", "The onsets share the error of HSE06's gap. In our tests on 44 magnetic insulators of 3d metals, HSE06 missed the measured gap, mostly an edge of absorption, by 0.7 eV on average, and was usually too wide.", "The remaining notes are on the crystal's structure and ground state.", "r²SCAN can choose the wrong magnetic order, or give one to a crystal that really has none."], "caution": "The crystal's structure or ground state is in some doubt; see the notes after the results.", "structure": {"cell": {"a": 9.972, "c": 5.673}, "sites": [["Gd", "3d", 0.1271, 0.3571, 0], ["Gd", "3d", 0.3579, 0.2312, 0.5055], ["Mn", "1a", 0, 0, 0.2742], ["Si", "1b", "1/3", "2/3", 0.4114], ["Si", "1c", "2/3", "1/3", 0.919], ["S", "1b", "1/3", "2/3", 0.7807], ["S", "1c", "2/3", "1/3", 0.2876], ["S", "3d", 0.0876, 0.2483, 0.5186], ["S", "3d", 0.1086, 0.5861, 0.2658], ["S", "3d", 0.2482, 0.1586, 0.0357], ["S", "3d", 0.522, 0.109, 0.7717]], "relaxed_in": "r²SCAN", "starting_structure": "a guess, made by putting other elements into another crystal's structure, and relaxing or resizing it with learned potentials"}, "values": {"refractive_index_at_long_wavelengths": 2.53, "electronic_permittivity": 6.39, "refractive_index_at_589_nm": 2.68, "refractive_index_at_589_nm_by_polarisation": {"across c": 2.69, "along c": 2.67}, "birefringence_at_long_wavelengths": 0.006, "birefringence_at_589_nm": 0.013, "abbe_number": null, "onset_of_direct_absorption_at_1_per_μm_eV": 2.59, "onset_above_band_gap_eV": 0.09, "onset_of_direct_absorption_at_10_per_μm_eV": 2.93, "direct_absorption_at_589_nm_per_μm": 0, "efficiency_of_an_ideal_solar_cell_0.5_μm_thick_by_direct_absorption_percent": 9.0}, "ground_state": {"method": "r²SCAN", "program": "dft", "energy_above_hull_meV_per_atom": 0, "magnetic_order": "antiferromagnetic"}, "notes_on_the_results": {"notes": ["Every transition is moved up by 0.89 eV, which makes the least direct gap 2.59 eV, as in HSE06. The band gap in HSE06 is 2.50 eV, and without phonons nothing is absorbed between the two.", "The transition across r²SCAN's least direct gap is weak: its Kane energy 2|p|²/m is 0.02 eV, as a mean over polarisations (0.04 across c and 0.00 along c). The first transition at that point whose mean Kane energy is 1 eV or more lies 2.12 eV higher.", "Some polarisation reaches 1 per μm at 2.59 eV, and at 2.72 eV all of them do, a spread of 0.14 eV. By axis, it is first reached at 2.59 eV across c and 2.72 eV along c. In between, the strongest absorption falls back to 1.5 per μm, at 2.70 eV.", "Up to 10 eV, the mean ε₂, smoothed by 0.1 eV, has peaks of 1.4 at 2.9 eV and 10 at 6.6 eV.", "The mean index rises by 0.1872 from 656 to 486 nm, for an Abbe number of 9.0, which doesn't count, since the crystal absorbs at or near those wavelengths.", "Sunlight (AM1.5G) offers 6.2 mA/cm² above the band gap of 2.50 eV, of which a film 500 nm thick on a mirror, with no reflection at its front, absorbs 4.4 by direct transitions. With only the radiative loss of a perfect absorber with that gap, a film's efficiency would be 9.0%.", "The remaining notes are on the crystal's structure and ground state.", "Without a U, the gap in r²SCAN of a compound with moments on an open d shell can be several times too narrow."]}, "run_times": {"this_property": ["HSE06 single point with band energies (46 atoms, 9 k-points, bands at 3 k-points, spin-polarised): 2.5 min on 32 vCPUs (Intel Xeon).", "r²SCAN single point with independent-particle optics (46 atoms, 4×4×4 k-mesh, 553 bands, k·p interpolation between the k-points, spin-polarised): 9.9 min on 16 vCPUs (Intel Xeon).", "r²SCAN single point with independent-particle optics (46 atoms, 4×4×4 k-mesh, 1 k-point for the optics, 228 empty bands, spin-polarised): 4.3 min on 16 vCPUs (Intel Xeon).", "Together these used 5.1 vCPU-hours."]}}